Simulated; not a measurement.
{"formula": "Ba4SnGe", "space_group": "C2/c", "property": "band gap", "method": {"name": "HSE06, without phonons or spin–orbit coupling", "program": "dft", "known_error": "In our tests HSE06 closed several narrow gaps, of up to 0.3 eV, and an optical one of 0.75 eV. A zero can also be false where the real crystal has a lower symmetry."}, "caution": "The crystal's structure or ground state is in some doubt; see the notes after the results.", "structure": {"cell": {"a": 10.637, "b": 15.458, "c": 7.624, "beta": 120.4}, "sites": [["Ba", "8f", 0.1187, 0.1709, 0.078], ["Ba", "8f", 0.2056, 0.4397, 0.2877], ["Sn", "4e", 0, 0.6352, 0.25], ["Ge", "4e", 0, 0.0011, 0.25]], "relaxed_in": "r²SCAN", "starting_structure": "a calculated one from the Alexandria database"}, "values": {"band_gap_eV": 0.0}, "ground_state": {"method": "r²SCAN", "program": "dft", "energy_above_hull_meV_per_atom": 82, "band_gap_eV": 0.0, "band_gap_with_spin_orbit_eV": 0.0, "magnetic_order": "ferromagnetic", "kind_of_order_is_decided_in_this_method": false}, "notes_on_the_results": {"notes": ["Neither spin has a gap at the Fermi level in HSE06.", "The remaining notes are on the crystal's structure and ground state.", "The magnetic order is undecided, since a rougher run with opposed spins, which are slight within the atomic spheres, ended near or below parallel spins and wasn't followed up. DFT often gives a metal weak moments that the real one lacks, so this one's may not be real."]}, "run_times": {"this_property": ["HSE06 single point with band energies (12 atoms, 36 k-points, bands at 9 k-points, spin-polarised): 59 s on 32 vCPUs (AMD EPYC)."]}}